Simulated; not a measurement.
{"formula": "CoAl", "space_group": "Pm-3m", "property": "relaxed structure and ground state", "method": {"name": "PBEsol", "program": "dft", "in_general": "The crystal is relaxed with density functional theory in a plane-wave PAW code, using PBEsol, a GGA functional, with spin. DFT starts from a learned potential's guess (PET-MAD or PET-OMat) where that lies near the starting structure, and from the starting structure too where the guess goes far. A few collinear magnetic orders are tried wherever a moment survives, and the relaxation keeps the starting symmetry unless such an order lowers it. All this is at 0 K, for perfectly ordered crystals, without zero-point energy, spin–orbit coupling, a Hubbard U or long-range dispersion forces."}, "values": {"volume_Å3_per_atom": 11.24, "density_g_per_cm3": 6.34, "formation_energy_eV_per_atom": -0.617, "band_gap_eV": 0.0, "magnetic_order": "none"}, "structure": {"cell": {"a": 2.823}, "sites": [["Co", "1a", 0, 0, 0], ["Al", "1b", 0.5, 0.5, 0.5]], "relaxed_in": "PBEsol", "starting_structure": "a calculated one from the Open Quantum Materials Database", "before_relaxation": {"space_group": "Pm-3m", "cell": {"a": 2.82}, "sites": [["Co", "1a", 0, 0, 0], ["Al", "1b", 0.5, 0.5, 0.5]]}}, "notes_on_the_results": {"notes": ["Relaxed CoAl: space group Pm-3m, 2 atoms in the primitive cell, 11.24 Å³ per atom, 6.34 g/cm³", "Neighbours: Co has 8 Al at 2.44 Å and 6 Co at 2.82 Å. Al has 8 Co at 2.44 Å and 6 Al at 2.82 Å.", "Formation energy: −0.617 eV per atom, from ferromagnetic hcp Co (space group P6_3/mmc) and fcc Al (space group Fm-3m).", "Magnetism: no moments. No lower state came from starting with parallel or opposed spins.", "Band gap (PBEsol): none, so it is a metal. The density of states at the Fermi level, averaged over about 0.1 eV, is 0.35 per eV per atom."]}, "run_times": {"this_calculation": ["PBEsol single point, 10 runs: from 3 s (2 atoms, 500 k-points, spin-polarised) to 6 s (4 atoms, 1,458 k-points, spin-polarised, light settings) on 4 vCPUs (AMD EPYC), summing to 44 s.", "PBEsol relaxation, 2 runs (2 atoms): 6 s (4,000 k-points, 6 steps) and 7 s (9,826 k-points, 5 steps) on 4 vCPUs (AMD EPYC).", "PBEsol single point with band energies (2 atoms, 2,048 k-points, bands at 338 k-points): 4 s on 4 vCPUs (AMD EPYC).", "Together these used 4.1 vCPU-minutes."]}}